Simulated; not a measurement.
{"formula": "YMgScSe4", "space_group": "Imma", "property": "lattice thermal conductivity", "of": {"temperature_K": 300}, "method": {"name": "the phonons' Boltzmann equation with three-phonon, four-phonon and isotope scattering, and wave-like tunnelling between branches, on forces from r²SCAN+rVV10", "program": "The DFT code, phono3py 4.13 and FourPhonon 1.3, with our own scripts for the force constants", "known_error": "In our test of r²SCAN near 300 K on 44 crystals that are bonded in three dimensions, it lay typically 13% above single crystals' measured values and 50% above polycrystals', and one in ten was off by a factor of 2."}, "notes": ["Y and Sc are ordered here on sites with like surroundings, over which a real sample may mix them at random. The conductivity is the ordered model's. Scattering by disorder is left out, so the disordered alloy's may be several times lower, above all where it mixes unlike masses.", "The conductivity is a mean over directions, for the perfect lattice as it is at 0 K, whether or not that survives to this temperature.", "The force constants were fitted to the forces in 100 randomly displaced supercells, with Born charges found by perturbation theory with r²SCAN.", "The strongest bonds set the cubic forces' share, which says little of a loosely held atom.", "The carriers' medians are weighted by the heat that each mode carries, and that of the free path needn't be the product of the other two. These medians follow whichever modes still carry the heat, so more scattering can raise them.", "Branches are counted from the lowest at each wavevector.", "The phonons' mesh has 630 wavevectors, and a listed mode's share of the heat is that of all its equivalent wavevectors together. The modes nearest Γ also stand for the longer waves that the mesh misses, so their shares, and those of the lowest frequencies, depend on the mesh.", "Tunnelling between branches is in the conductivity, and is left out of the shares of the heat and of the medians.", "An element's sites are numbered in the order in which the structure lists them.", "Wavevectors q are in the reciprocal axes of the conventional cell.", "The remaining notes are on the crystal's structure and ground state.", "The gap in r²SCAN+rVV10 is typically 20 to 30% too narrow, by our tests."], "values": {"conductivity_W_per_m_K": 5.7, "conductivity_by_axis_W_per_m_K": {"a": 5.5, "b": 5.8, "c": 5.6}, "isotopically_pure_conductivity_W_per_m_K": 5.7, "conductivity_in_100_nm_grains_W_per_m_K": 3.0, "conductivity_by_axis_within_one_100_nm_grain_W_per_m_K": {"a": 3.0, "b": 3.1, "c": 2.8}, "frequency_below_which_heat_is_carried_in_100_nm_grains_cm-1": {"50%": 52, "90%": 151}, "percent_of_heat_by_the_lowest_three_branches_in_100_nm_grains": 57, "lattice_thermal_diffusivity_mm2_per_s": 3.8, "isochoric_heat_capacity_MJ_per_m3_K": 1.49, "heat_carriers": {"median_free_path_nm": 97, "median_speed_km_per_s": 2.2, "median_lifetime_ps": 38, "percent_of_heat_capacity_that_carries_half_the_heat": 0.72}, "frequency_below_which_heat_is_carried_cm-1": {"50%": 35, "90%": 99}, "percent_of_heat_by_frequency_cm-1": {"0 to 20": 21, "20 to 40": 35, "40 to 60": 20, "60 to 80": 8, "80 to 100": 6, "100 to 120": 3, "120 to 140": 1, "140 to 160": 1, "over 160": 5}, "percent_of_heat_by_branch": {"1": 23, "2": 34, "3": 19, "4": 2, "5": 3, "6": 4, "7 to 42": 15}, "modes_that_carry_the_most_heat": [{"branch": 1, "at": "q = (0, 0, 1/5)", "equivalent_wavevectors": 2, "frequency_cm-1": 15, "speed_km_per_s": 2.5, "lifetime_ps": 340, "percent_of_heat": 2.7}, {"branch": 3, "at": "q = (1/9, 0, 0)", "equivalent_wavevectors": 2, "frequency_cm-1": 21, "speed_km_per_s": 4.5, "lifetime_ps": 140, "percent_of_heat": 2.6}, {"branch": 2, "at": "q = (0, 1/7, 0)", "equivalent_wavevectors": 2, "frequency_cm-1": 15, "speed_km_per_s": 2.6, "lifetime_ps": 300, "percent_of_heat": 2.6}, {"branch": 2, "at": "q = (1/9, 1/7, 1/5)", "equivalent_wavevectors": 8, "frequency_cm-1": 24, "speed_km_per_s": 2.5, "lifetime_ps": 110, "percent_of_heat": 2.6}, {"branch": 1, "at": "q = (1/9, 1/7, 0)", "equivalent_wavevectors": 4, "frequency_cm-1": 19, "speed_km_per_s": 2.5, "lifetime_ps": 180, "percent_of_heat": 2.3}, {"branch": 3, "at": "q = (1/9, 0, 1/5)", "equivalent_wavevectors": 4, "frequency_cm-1": 35, "speed_km_per_s": 4.5, "lifetime_ps": 53, "percent_of_heat": 2.3}, {"branch": 3, "at": "q = (0, 1/7, 0)", "equivalent_wavevectors": 2, "frequency_cm-1": 28, "speed_km_per_s": 4.6, "lifetime_ps": 79, "percent_of_heat": 2.2}, {"branch": 2, "at": "q = (1/9, 1/7, 0)", "equivalent_wavevectors": 4, "frequency_cm-1": 19, "speed_km_per_s": 2.4, "lifetime_ps": 160, "percent_of_heat": 2.0}], "heat_capacity_weighted_anharmonic_linewidth_percent_of_frequency": 1.2, "cubic_forces_at_classical_thermal_displacements_percent_of_harmonic": 20, "four_phonon_percent_of_heat_carrying_phonons_scattering": 9, "tunnelling_percent_of_conductivity": 3}, "structure": {"cell": {"a": 7.972, "b": 8.092, "c": 11.37}, "sites": [["Y", "4a", 0, 0, 0], ["Mg", "4e", 0, 0.25, 0.6267], ["Sc", "4c", 0.25, 0.25, 0.25], ["Se", "8h", 0, 0.0191, 0.2497], ["Se", "8i", 0.2468, 0.25, 0.0117]], "relaxed_in": "r²SCAN+rVV10", "starting_structure": "a calculated one from the Alexandria database"}, "ground_state": {"method": "r²SCAN+rVV10", "program": "dft", "energy_above_hull_meV_per_atom": 13, "magnetic_order": "none"}, "notes_on_the_results": {"notes": ["The conductivity would be 10% higher without four-phonon scattering, and unchanged in the relaxation-time approximation.", "Our own correction for the longest sound waves, which phono3py's mesh samples poorly, gives 14% of the conductivity.", "The grains' walls are taken to scatter every phonon. The conductivity in grains includes 0.17 W/(m K) of tunnelling, which was calculated again with the walls' scattering added to the modes' widths. The values by axis within one grain include tunnelling.", "Tunnelling isn't calculated again for the mean values without four-phonon scattering and with one isotope of each element, but is held at 0.17 W/(m K).", "By the fitted force constants, the lowest optical mode at Γ is 53 cm⁻¹, with 56% of its kinetic energy on Se (42% on Se2 and 14% on Se1) and 38% on Y; and the lowest mode of the waves that double the cell, at q = (1/2, 0, 1/2), is 36 cm⁻¹, moving the atoms mostly along b, with 60% of its kinetic energy on Se (50% on Se2 and 10% on Se1) and 36% on Y. Under 40 cm⁻¹ the fit can be off by tens of cm⁻¹, and can hide a weak instability. A mode can be low because its atoms are heavy, so these shares needn't show which atom is held most loosely.", "A separate calculation of its harmonic spectrum, by frozen waves, found no imaginary mode at its own wavevectors."]}, "run_times": {"this_property": ["Drawing of randomly displaced supercells: 1 s on 4 vCPUs (AMD EPYC).", "r²SCAN+rVV10 single point, 104 runs: from 6 s (42 atoms, 4 k-points) to 43 s (70 atoms, 12 k-points) on 16 vCPUs (AMD EPYC), summing to 29 min.", "r²SCAN DFPT permittivity and Born charges with their ground state (14 atoms, 48 k-points, further k-points of its own for the field's response): 52 s on 16 vCPUs (AMD EPYC).", "phono3py and FourPhonon, phonon Boltzmann transport with three-phonon scattering and randomly sampled four-phonon processes, after a fit of force constants to given forces (14 atoms, 630 three-phonon q-points): 4.9 min on 16 vCPUs (AMD EPYC).", "Together these used 9.4 vCPU-hours."]}}